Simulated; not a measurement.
{"formula": "PdIn5S8", "space_group": "F-43m", "property": "electric field gradients and quadrupole couplings", "method": {"name": "r²SCAN", "program": "dft", "known_error": "In our tests on 74 crystals, none a known magnet or with a U, 83 quadrupole couplings lay typically 10% from the measured ones, but small ones can be far off, and in four salts with nearly degenerate d orbitals Fe's Mössbauer splittings were mostly 1.6 to 3 times too large."}, "notes": ["The gradients are for atoms at rest. Vzz is the tensor's principal value of largest size. A coupling is the size of eQVzz/h, for the isotope's tabulated quadrupole moment Q (Stone, IAEA, INDC(NDS)-0833, 2021). A site's number counts its element's sites in the structure's order.", "Spin–orbit coupling is left out, which can move the gradients at and beside In. In our tests it moved some heavy elements' by next to nothing, and Bi's in Bi₂Se₃ by over half.", "The gradients are those of the magnetic state, whose order, uneven filling of the orbitals or slight distortion can give a site a gradient or an asymmetry that the structure's symmetry forbids. Where it makes a site's atoms differ, the largest is given. An NQR line leaves out the hyperfine field of that order, which would split it.", "The remaining notes are on the crystal's structure and ground state.", "r²SCAN can give a metal moments that are too large, or that the real one lacks, and can choose the wrong order."], "caution": "Some of these results are doubtful; see the notes after them.", "values": {"sites": {"Pd": {"Vzz_1e21_V_per_m2": 0.0}, "In1": {"Vzz_1e21_V_per_m2": 0.0}, "In2": {"Vzz_1e21_V_per_m2": 0.09, "asymmetry": 0.0, "Vzz_axis": "along ⟨111⟩", "isotope": "115In", "quadrupole_coupling_size_MHz": 1.77, "highest_NQR_line_MHz": 0.295}, "S1": {"Vzz_1e21_V_per_m2": 7.64, "asymmetry": 0.0, "isotope": "33S", "quadrupole_coupling_size_MHz": 12.8, "highest_NQR_line_MHz": 6.41}, "S2": {"Vzz_1e21_V_per_m2": 2.69, "asymmetry": 0.0, "isotope": "33S", "quadrupole_coupling_size_MHz": 4.51, "highest_NQR_line_MHz": 2.26}}}, "structure": {"cell": {"a": 10.802}, "sites": [["Pd", "4a", 0, 0, 0], ["In", "4c", 0.25, 0.25, 0.25], ["In", "16e", 0.6308, 0.6308, 0.6308], ["S", "16e", 0.3839, 0.3839, 0.3839], ["S", "16e", 0.8712, 0.8712, 0.8712]], "relaxed_in": "r²SCAN", "starting_structure": "a calculated one from the Alexandria database"}, "ground_state": {"method": "r²SCAN", "program": "dft", "energy_above_hull_meV_per_atom": 57, "magnetic_order": "ferromagnetic"}, "notes_on_the_results": {"notes": ["At In2, a coarser mesh of k-points changes the gradient by 7%.", "By Löwdin's projections, In2's p orbital along the axis of Vzz holds 0.51 electrons, and the two across it 0.51 each on average. These counts move charge from anions to cations, so they compare only between sites with like neighbours, and to about 0.03 electron. In our tests an imbalance of under 0.2 electron followed the gradient poorly.", "At S1 and S2, a coarser mesh of k-points may change the gradient by up to a quarter, or by 0.04 × 10²¹ V/m² where it is small."]}, "run_times": {"this_property": ["r²SCAN single point with electric field gradients, 2 runs (14 atoms, spin-polarised): 19 s (7×7×7 k-mesh) and 28 s (9×9×9 k-mesh) on 16 vCPUs (AMD EPYC).", "r²SCAN single point (14 atoms, 8×8×8 k-mesh, spin-polarised): 32 s on 16 vCPUs (AMD EPYC).", "Together these used 21 vCPU-minutes."]}}